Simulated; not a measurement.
{"conductor": "MoSi2 (C11b)", "space_group": "I4/mmm (139)", "shape": "a free-standing wire along [100]", "atoms_in_the_bare_cut's_repeat": "Mo26Si52", "nominal_diameter_nm_at_r²SCAN's_lattice": 2.04, "series": ["The wires of MoSi2 (C11b) along [100]"], "about": "The ballistic conductance counts the channels that are open along the current, with the atoms at rest. It's the most that this perfect periodic structure could pass, with ideal contacts, and isn't a resistivity: a real line conducts far less once it's longer than a mean free path, and roughness can scatter its surface's states most.", "method": "Plane-wave PAW DFT in VASP, in r²SCAN, PBEsol and RPBE, at 450 eV, with the datasets Si and Mo_pv, about 11 Å of vacuum and no dipole correction. The structure is r²SCAN's, and in PBEsol and RPBE it's scaled evenly to that method's own bulk volume, without being relaxed again. The self-consistent run, which gives the work function, has a Gaussian smearing of 0.06 eV, and k-points that span 60 Å or more. In its fixed potential we took the bands and their slopes at 75 k-points in r²SCAN, on a mesh that is 3 times as fine near the Fermi level. Our own script then continued each level linearly across its cell of that mesh, found the chemical potential at 300 K, and averaged the number of open channels over the electrons' energies. The bulk's values are calculated likewise, along the same direction. The nominal diameter and cross-section are those of a cylinder that holds the conductor's atoms at the bulk's mean volume for an atom. The excess energy is at 0 K, over as much of the bulk crystal as its atoms make. 1 fΩ m² is 10⁻¹⁵ Ω m², and one quantum is 77.5 µS.", "structure_found_by": "Of the round cuts of about this diameter through the crystal, we took the one that breaks the fewest bonds for its girth and keeps near the formula, by a count of bonds and not by DFT. It keeps r²SCAN's bulk lattice along its axis, in the shortest repeat. PBEsol relaxed all its atoms, both as cut and from a shaken start with no symmetry. The shaken one ended no lower, to within 19 meV, so r²SCAN then relaxed the other. Longer repeats and other packings weren't searched, so it needn't be the lowest form, and a real wire might reconstruct or break up. r²SCAN's relaxation has 0.1 eV of smearing, and k-points that span 40 Å or more. With those it also tried a start with parallel moments and one with mixed signs. The cell is 0.020 eV lower with moments, so it was relaxed again with them, and the other methods start from those. Each method's final run also started from larger moments, whose state is taken, with no further relaxation, if it's over 3 meV lower. Another magnetic order may be lower still.", "tests": "Our sums gave free electrons' exact conductance within 1% in one, two and three dimensions, but they can miscount at a node or a small gap, usually upwards, unless the mesh there is very fine. Several metals' bulk conductances are within about 1% of those that a second code, our DFT code, gave by another method, and CoSi's and CuAl2's within 3%. A finer mesh moved most tested bulks' by at most about 1%. In six wires, of Cu, Ru, Mo, NiAl, CoSi and NbAs, a cutoff of 600 eV, 5 Å more vacuum or denser k-points in the self-consistent run moved r²SCAN's conductance by at most 1.3%, its excess energy by 0.2% and its work function by 0.09 eV (2%). Two other settings matter more. ", "lab_check": "The conductance hasn't been checked against measurements. The work functions missed our check, on 24 clean faces of ten elements, in films of 1.5 nm or more, against Derry, Kern and Worth's recommended values (as arXiv:1902.07811 quotes them). On average r²SCAN's were 0.28 eV (5.9%) off, PBEsol's 0.20 eV (4.2%) and RPBE's 0.41 eV (8.7%), mostly too low, where our mark was 5%. Their changes between faces were 38 to 43% off, against a mark of 35%, though about 89% had the right sign.", "doubts": ["Some of these results are doubtful; see the notes after them."], "results": {"r²SCAN": {"ballistic_conductance_along": {"[100]": {"in_quanta_of_2e2_over_h": 9.64, "per_area_of_the_cross_section_per_fOhm_m2": 0.229, "the_bulk's_per_fOhm_m2": 0.108, "over_the_bulk's": 2.12, "quanta_with_the_chemical_potential_shifted_by_eV": {"-0.2": 12.8, "-0.1": 11.4, "+0.1": 11.9, "+0.2": 13.2}, "percent_in_the_up_spin": 43, "conductivity_over_the_bulk's_if_all_states_had_one_lifetime": 1.06}}, "density_of_states_at_the_chemical_potential_per_eV_and_atom_of_the_conductor": 0.263, "the_bulk's_density_of_states": 0.0679, "work_function_eV": 4.55, "excess_energy_eV_per_atom": 0.435, "excess_energy_per_nominal_surface_J_m2": 2.65, "moments_in_the_atoms'_spheres_muB": {"least": -0.22, "most": 0.8, "sum": 2.03}}, "PBEsol": {"lengths_scaled_by": 0.9975, "ballistic_conductance_along": {"[100]": {"in_quanta_of_2e2_over_h": 14.1, "per_area_of_the_cross_section_per_fOhm_m2": 0.336, "the_bulk's_per_fOhm_m2": 0.118, "over_the_bulk's": 2.85, "quanta_with_the_chemical_potential_shifted_by_eV": {"-0.2": 13.2, "-0.1": 14.0, "+0.1": 11.3, "+0.2": 9.64}, "conductivity_over_the_bulk's_if_all_states_had_one_lifetime": 1.27}}, "density_of_states_at_the_chemical_potential_per_eV_and_atom_of_the_conductor": 0.461, "the_bulk's_density_of_states": 0.0801, "work_function_eV": 4.54, "excess_energy_eV_per_atom": 0.46, "excess_energy_per_nominal_surface_J_m2": 2.82, "moments_in_the_atoms'_spheres_muB": "none"}, "RPBE": {"lengths_scaled_by": 1.0085, "ballistic_conductance_along": {"[100]": {"in_quanta_of_2e2_over_h": 13.4, "per_area_of_the_cross_section_per_fOhm_m2": 0.314, "the_bulk's_per_fOhm_m2": 0.112, "over_the_bulk's": 2.82, "quanta_with_the_chemical_potential_shifted_by_eV": {"-0.2": 13.5, "-0.1": 14.3, "+0.1": 11.0, "+0.2": 9.78}, "percent_in_the_up_spin": 47, "conductivity_over_the_bulk's_if_all_states_had_one_lifetime": 1.27}}, "density_of_states_at_the_chemical_potential_per_eV_and_atom_of_the_conductor": 0.432, "the_bulk's_density_of_states": 0.0802, "work_function_eV": 4.39, "excess_energy_eV_per_atom": 0.386, "excess_energy_per_nominal_surface_J_m2": 2.31, "moments_in_the_atoms'_spheres_muB": {"least": -0.05, "most": 0.26, "sum": 0.68}}}, "agreement_on_the_conductance_per_area": {"[100]": {"range_across_methods_as_percent_of_their_mean": 36, "it_is": "above the bulk's in every method"}}, "inside_the_wire": {"about": "In r²SCAN. The shares of the conductance along [100] weigh each state by its projections on the atoms' spheres, which favour d orbitals.", "a_bond_joins_atoms_of_the_ideal_cut_within_A": 3.13, "percent_of_the_bulk's_bonds_lost": 13, "mean_change_in_a_bond's_length_percent": -0.7, "widest_distance_across_between_nuclei_A": 19.7, "percent_of_atoms_that_lost_a_bond": 37, "percent_of_the_conductance_on_those": 67}, "structure_in_r²SCAN": {"repeat_A": [[3.2033, 0.0, 0.0]], "currents'_directions": {"[100]": [1.0, 0.0, 0.0]}, "atoms_A": [["Mo", 0.0, 6.606, 13.38], ["Si", 1.602, 8.198, 12.083], ["Si", 1.602, 8.198, 14.677], ["Mo", 0.0, 9.77, 13.38], ["Si", 1.602, 5.016, 12.088], ["Si", 1.602, 5.016, 14.672], ["Si", 0.0, 6.615, 10.745], ["Si", 0.0, 6.615, 16.015], ["Si", 0.0, 9.797, 10.754], ["Si", 0.0, 9.797, 16.006], ["Mo", 1.602, 8.198, 9.442], ["Mo", 1.602, 8.198, 17.318], ["Mo", 0.0, 3.413, 13.38], ["Si", 1.602, 11.383, 12.092], ["Si", 1.602, 11.383, 14.669], ["Mo", 1.602, 5.028, 9.471], ["Mo", 1.602, 5.028, 17.289], ["Si", 0.0, 3.433, 10.75], ["Si", 0.0, 3.433, 16.01], ["Si", 0.0, 6.622, 8.135], ["Si", 0.0, 6.622, 18.625], ["Mo", 1.602, 11.362, 9.479], ["Mo", 1.602, 11.362, 17.281], ["Mo", 0.0, 12.945, 13.38], ["Si", 0.0, 9.816, 8.146], ["Si", 0.0, 9.816, 18.614], ["Si", 1.602, 1.828, 12.079], ["Si", 1.602, 1.828, 14.681], ["Si", 0.0, 12.98, 10.799], ["Si", 0.0, 12.98, 15.962], ["Si", 0.0, 3.423, 8.169], ["Si", 0.0, 3.422, 18.591], ["Si", 1.602, 8.223, 6.828], ["Si", 1.602, 8.223, 19.932], ["Mo", 1.602, 1.834, 9.451], ["Mo", 1.602, 1.834, 17.309], ["Si", 1.602, 4.991, 6.871], ["Si", 1.602, 4.991, 19.89], ["Mo", 0.0, 0.231, 13.38], ["Si", 1.602, 14.618, 12.092], ["Si", 1.602, 14.618, 14.669], ["Si", 0.0, 13.013, 8.213], ["Si", 0.0, 13.013, 18.548], ["Si", 1.602, 11.458, 6.896], ["Si", 1.602, 11.458, 19.864], ["Si", 0.0, 0.189, 10.756], ["Si", 0.0, 0.189, 16.004], ["Mo", 0.0, 6.604, 5.549], ["Mo", 0.0, 6.604, 21.212], ["Mo", 0.0, 9.852, 5.55], ["Mo", 0.0, 9.852, 21.211], ["Mo", 1.602, 14.524, 9.517], ["Mo", 1.602, 14.524, 17.243], ["Si", 1.602, 1.899, 6.873], ["Si", 1.602, 1.899, 19.887], ["Mo", 0.0, 3.431, 5.65], ["Mo", 0.0, 3.431, 21.11], ["Mo", 0.0, 16.069, 13.38], ["Si", 0.0, 0.18, 8.206], ["Si", 0.0, 0.18, 18.554], ["Si", 1.602, -1.285, 12.007], ["Si", 1.602, -1.285, 14.753], ["Si", 1.602, 8.227, 4.35], ["Si", 1.602, 8.227, 22.411], ["Si", 0.0, 16.149, 10.82], ["Si", 0.0, 16.149, 15.94], ["Si", 1.602, 4.928, 4.399], ["Si", 1.602, 4.928, 22.362], ["Mo", 0.0, 13.042, 5.697], ["Mo", 0.0, 13.042, 21.063], ["Mo", 1.602, -1.256, 9.555], ["Mo", 1.602, -1.256, 17.206], ["Si", 1.602, 14.563, 6.98], ["Si", 1.602, 14.563, 19.78], ["Si", 1.602, 11.561, 4.442], ["Si", 1.602, 11.561, 22.318], ["Si", 0.0, 16.318, 8.348], ["Si", 0.0, 16.318, 18.413]], "their_moments_muB": [0.0, 0.0, 0.0, 0.0, 0.0, 0.0, 0.0, 0.0, 0.0, 0.0, 0.0, 0.0, 0.03, 0.0, 0.0, 0.0, 0.0, 0.0, 0.0, 0.0, 0.0, 0.02, 0.02, 0.0, 0.0, 0.0, 0.0, 0.0, 0.0, 0.0, 0.0, 0.0, 0.0, 0.0, 0.1, 0.1, 0.0, 0.0, 0.15, 0.0, 0.0, 0.0, 0.0, 0.0, 0.0, -0.02, -0.02, 0.02, 0.02, 0.0, 0.0, 0.01, 0.01, 0.0, 0.0, 0.07, 0.07, -0.02, -0.01, -0.01, 0.03, 0.03, 0.0, 0.0, 0.0, 0.0, 0.02, 0.02, -0.01, -0.01, 0.76, 0.76, 0.0, 0.0, 0.0, 0.0, 0.0, 0.0]}, "notes_on_the_results": {"doubts": ["It has moments in r²SCAN, unlike the bulk in these runs. r²SCAN tends to overestimate a metal's moments, so they may be too large or spurious.", "The methods differ by over half on the largest moment, which is part of their spread.", "Its moments gain only 20 meV, on few k-points, and weren't checked on denser ones, which removed some such gains in other wires."]}, "run_times": ["r²SCAN relaxation of a bulk crystal, in VASP, 2 runs (3 atoms): 66 to 120 s each on 16 vCPUs (AMD EPYC).", "r²SCAN bands of a bulk crystal, in VASP (3 atoms): 1,870 s on 32 vCPUs (AMD EPYC).", "PBEsol relaxation of a bulk crystal, in VASP, 2 runs (3 atoms): 22 to 82 s each on 16 vCPUs (AMD EPYC).", "PBEsol bands of a bulk crystal, in VASP (3 atoms): 636 s on 32 vCPUs (AMD EPYC).", "RPBE relaxation of a bulk crystal, in VASP, 2 runs (3 atoms): 21 to 88 s each on 16 vCPUs (AMD EPYC).", "RPBE bands of a bulk crystal, in VASP (3 atoms): 575 s on 32 vCPUs (AMD EPYC).", "PBEsol relaxation of a wire, in VASP, 2 runs (78 atoms): 9,858 to 13,881 s each on 32 vCPUs (AMD EPYC, Intel Xeon).", "r²SCAN relaxation of a wire, in VASP, 2 runs (78 atoms): 4,600 to 6,387 s each on 32 vCPUs (AMD EPYC, Intel Xeon).", "r²SCAN single point of a wire, in VASP, 3 runs (78 atoms): 4,025 to 7,804 s each on 32 vCPUs (AMD EPYC, Intel Xeon).", "r²SCAN relaxation of a wire, in VASP, which ended unfinished (78 atoms): 12,174 s on 32 vCPUs (AMD EPYC).", "r²SCAN bands of a wire, in VASP (78 atoms): 28,191 s on 32 vCPUs (AMD EPYC).", "r²SCAN single point of a bulk crystal, in VASP (3 atoms): 212 s on 16 vCPUs (AMD EPYC).", "PBEsol bands of a wire, in VASP (78 atoms): 26,028 s on 32 vCPUs (AMD EPYC).", "PBEsol single point of a wire, in VASP (78 atoms): 6,381 s on 32 vCPUs (AMD EPYC).", "PBEsol single point of a bulk crystal, in VASP (3 atoms): 112 s on 16 vCPUs (AMD EPYC).", "RPBE bands of a wire, in VASP (78 atoms): 22,556 s on 32 vCPUs (AMD EPYC).", "RPBE single point of a wire, in VASP (78 atoms): 8,613 s on 32 vCPUs (Intel Xeon).", "RPBE single point of a bulk crystal, in VASP (3 atoms): 114 s on 16 vCPUs (AMD EPYC)."]}